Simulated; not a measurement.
{"formula": "Tb2SiCl2", "space_group": "P-3m1", "property": "point defect", "of": {"defect": "Tb vacancy"}, "method": {"name": "HSE06 supercell at one k-point, with the atoms held where r²SCAN+rVV10 left them after a search in PBEsol, and corrected for its size", "program": "VASP 6.6.1, with our DFT code for the band gap and the permittivities, and pydefect 0.10.1 for the correction", "known_error": "This sort of defect wasn't checked systematically, but donors' levels deeper than 0.1 eV were 0.3 eV from measured ones on average, and anion vacancies' 0.5 eV; those tests had no host whose gap r²SCAN closes."}, "notes": ["Only the nearest neighbours are listed, so longer bonds may be left out.", "The remaining notes are on the crystal's structure and ground state.", "Tb is calculated as trivalent, with its 4f electrons held in the core, so their moment and levels are left out. Its PAW file is pslibrary's, regenerated with an added f projector that was set by agreement with VASP."], "caution": "Some of these results are doubtful; see the notes after them.", "structure": {"cell": {"a": 4.056, "c": 9.167}, "sites": [["Tb", "2d", "1/3", "2/3", 0.1772], ["Si", "1a", 0, 0, 0], ["Cl", "2d", "1/3", "2/3", 0.6533]], "relaxed_in": "r²SCAN+rVV10", "starting_structure": "a calculated one from the Open Quantum Materials Database"}, "values": {"host_band_gap_eV": 0.19, "stable_charges": null, "transition_levels": [{"charges": "+3/+2", "above_valence_band_eV": 0.03, "below_conduction_band_eV": 0.16}, {"charges": "+2/+1", "above_valence_band_eV": null, "below_conduction_band_eV": null}, {"charges": "+1/0", "above_valence_band_eV": null, "below_conduction_band_eV": null}]}, "ground_state": {"method": "r²SCAN+rVV10", "program": "our DFT code", "energy_above_hull_meV_per_atom": 0, "magnetic_order_without_4f_moments": "none"}, "notes_on_the_results": {"notes": ["Charges from +3 to −3 were calculated, in a supercell of 50 atoms whose images lie 10.7 Å apart. There, at one mean-value k-point, away from Γ, VASP relaxed 43 defect structures with PBEsol, and then, with r²SCAN+rVV10, the best at each charge that the defect held. A relaxation stops, often at its first step in the second functional, once it is predicted to gain under 4 meV more in the first or 8 meV in the second, and that gain is counted. One that runs out of steps may have up to 50 meV left. The size correction (after Kumagai and Oba) uses a static permittivity of 6 to 36 by axis, from our DFT code's perturbation theory with r²SCAN. That functional gives this crystal next to no gap, so the permittivity is a rough one, from a coarse k-mesh that avoids the points of high symmetry.", "VASP then ran HSE06 on four of the defect's structures and on the perfect cell, with the atoms held. Those are the states that were stable in r²SCAN or might become so, and the hybrid hasn't tested any other charge. The valence-band top is the perfect cell's highest level, moved by r²SCAN's step from its k-point to the true top, and the gap of 0.2 eV is HSE06's by our DFT code. The 4f electrons of Tb are held in the core, so any band edge, level or trapping that they would bring is left out.", "As the Fermi level rises through the gap, the defect's charge seems to go from +3 to +2, then +1, then 0. (+3/+2) lies 0.03 eV above the valence-band top and 0.16 eV below the conduction-band bottom. (+2/+1) isn't settled: at a charge of +1, a further electron may well be held like the one before it, but this method can't show by how much. (+1/0) isn't settled: at a charge of +1, a further electron may well be held like the one before it, but this method can't show by how much. It isn't known whether the defect can turn negative.", "Counting from the valence-band top, the study from r²SCAN+rVV10's energies, in the same gap, has (+3/+2) at 0.02 eV; (+2/+1) at 0.16 eV; (+1/0) shallow, under 0.01 eV from the conduction-band bottom by a hydrogen-like model.", "At a charge of +2, with one unpaired electron and 35% of the atoms' spin on one Si, one Si atom nearby moves 2.1 Å towards the site, and then has 2 Si at 2.36 Å. At a charge of +3, its 3 nearest Cl (at first 2.81 Å away) move about 0.4 Å outwards, and its 3 nearest Si (at first 2.85 Å away) move about 0.85 Å inwards, and 3 atoms have between them formed 3 Si–Si bonds of 2.51 Å.", "In HSE06 some of the charge is in a band at a charge of 0, so that state is left out.", "At a charge of −1 or above, the vacancy's holes can bond the anions around it in many ways. So further starting structures brought those anions together, or moved one towards the empty site. The most promising new structures, if any, were also relaxed in r²SCAN+rVV10, and count where it finds them clearly lower. A still lower one isn't ruled out. That near the valence-band top, and at so high a charge, (+3/+2) may not lie in the gap at all, given the error of the correction for the cell's size.", "These further numbers aren't settled. A state at a charge of 0 isn't counted, since some of the charge is in a band. If it is counted, then by HSE06's own states, at +3, +2, +1 and 0, (+2/+1) lies 0.04 eV inside the conduction band, and (+1/0) lies 0.43 eV inside the conduction band. The energy of so spread an electron depends on the cell. At its one k-point, the perfect crystal's lowest empty level lies 0.59 eV above the conduction-band bottom, and the electron gains up to 0.10 eV by exchange with itself.", "In r²SCAN+rVV10 the crystal's bands meet or nearly do, so its step to the valence-band top is rough.", "The remaining notes are on the crystal's structure and ground state.", "The ground state's bands, in r²SCAN+rVV10, touch or overlap only slightly, and that functional can close a real gap."]}, "run_times": {"this_property": ["Our DFT code, r²SCAN single point, 2 runs (5 atoms): 5 s (72 k-points) and 11 s (882 k-points) on 4 vCPUs (Intel Xeon).", "Our DFT code, r²SCAN single point with band energies, 3 runs (5 atoms): from 5 s (196 k-points, bands at 4 k-points) to 18 s (450 k-points, bands at 207 k-points) on 4 vCPUs (Intel Xeon), summing to 30 s.", "Our DFT code, r²SCAN single point with band energies (5 atoms, 450 k-points, bands at 640 k-points): 15 s on 16 vCPUs (Intel Xeon).", "Our DFT code, HSE06 single point (5 atoms, 144 k-points): 20 s on 16 vCPUs (Intel Xeon).", "Our DFT code, HSE06 single point with band energies (5 atoms, 144 k-points, bands at 6 k-points): 51 s on 16 vCPUs (Intel Xeon).", "Our DFT code, r²SCAN DFPT permittivity and Born charges with their ground state (5 atoms, 81 k-points): 1.9 min on 4 vCPUs (Intel Xeon).", "Our DFT code, r²SCAN DFPT Γ-point phonons with their ground state (5 atoms, 81 k-points): 2.8 min on 4 vCPUs (Intel Xeon).", "pydefect, finite-size charge corrections, 53 runs: 2 to 4 s each on 4 vCPUs, summing to 2.4 min.", "Its runs, timed or not, include those on the perfect crystal, and the semilocal search for the defect's structures."]}}